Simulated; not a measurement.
{"formula": "C11H18CdO10", "space_group": "P-1", "property": "surface energy and band edges", "of": {"face": "(1 0 0)", "termination": "O, with H (out of CH2O) at 0.20 Å, O at 0.43 Å, CH (out of CH2O) at 0.57 Å, HO (out of CH2O) at 0.97 Å, CHO (out of CH2O) at 1.37 Å and H at 1.73 Å beneath it as cut"}, "method": {"name": "r²SCAN+rVV10 on a slab, with HSE06 for the band edges that are marked so", "program": "dft", "known_error": "In our tests on ten faces, ionisation energies were on average 0.4 eV off in HSE06 and 0.8 in r²SCAN, and up to 1.1 and 1.7 too low (MgO), and seven faces' affinities 0.3 and 0.4 eV off on average, and up to 0.9 and 1.2; the surface energy is untested."}, "notes": ["The band edges are the crystal's own, and leave out the face's states in the gap.", "Layers, chains or molecules can stay where the learned potential left them, with forces under the limit, so the outer atoms' moves are unsure.", "The cut isn't flat, but goes round some atoms.", "The cut breaks 4.1 Cd–O (2.32 to 2.46 Å) bonds per nm², besides 2.0 H···O (1.80 Å) hydrogen bonds, for the two new faces together.", "The slab is bare and stoichiometric. A learned potential (PET-OMat) chose its cut and starting positions, from which r²SCAN+rVV10 relaxed it, with its middle held. A reconstruction may have been missed.", "The remaining notes are on the crystal's structure and ground state.", "The gap in r²SCAN+rVV10 is typically 20 to 30% too narrow, by our tests."], "caution": "Some of these results are doubtful; see the notes after them.", "structure": {"cell": {"a": 7.279, "b": 8.58, "c": 11.464, "alpha": 86.57, "beta": 86.63, "gamma": 88.56}, "sites": [["Cd", "2i", 0.2523, 0.2492, 0.4831], ["H", "2i", 0.0797, 0.715, 0.6478], ["H", "2i", 0.0483, 0.8935, 0.6134], ["H", "2i", 0.0301, 0.8144, 0.131], ["H", "2i", 0.0906, 0.3306, 0.1688], ["H", "2i", 0.1313, 0.5897, 0.9769], ["H", "2i", 0.2194, 0.5558, 0.5464], ["H", "2i", 0.2064, 0.4642, 0.7208], ["H", "2i", 0.1356, 0.5796, 0.4225], ["H", "2i", 0.2242, 0.8432, 0.2147], ["H", "2i", 0.2405, 0.9075, 0.0018], ["H", "2i", 0.2709, 0.5702, 0.0976], ["H", "2i", 0.2765, 0.8641, 0.7986], ["H", "2i", 0.3577, 0.5996, 0.7077], ["H", "2i", 0.3727, 0.5829, 0.953], ["H", "2i", 0.42, 0.3471, 0.8435], ["H", "2i", 0.4171, 0.661, 0.4179], ["H", "2i", 0.4733, 0.8309, 0.8832], ["H", "2i", 0.4693, 0.8329, 0.3709], ["C", "2i", 0.0343, 0.1757, 0.687], ["C", "2i", 0.0793, 0.8762, 0.2038], ["C", "2i", 0.1544, 0.1123, 0.0934], ["C", "2i", 0.1584, 0.2743, 0.0953], ["C", "2i", 0.2435, 0.0332, 0.0025], ["C", "2i", 0.2532, 0.3612, 1.0056], ["C", "2i", 0.2581, 0.5354, 0.0084], ["C", "2i", 0.3369, 0.122, 0.913], ["C", "2i", 0.3424, 0.2843, 0.9142], ["C", "2i", 0.4192, 0.8978, 0.8078], ["C", "2i", 0.4649, 0.1431, 0.2999], ["O", "2i", 0.0219, 0.7875, 0.5913], ["O", "2i", 0.0343, 0.3203, 0.6593], ["O", "2i", 0.0582, 0.0397, 0.1853], ["O", "2i", 0.1253, 0.0769, 0.6293], ["O", "2i", 0.2279, 0.5739, 0.7014], ["O", "2i", 0.2362, 0.5275, 0.4644], ["O", "2i", 0.3891, 0.0397, 0.3665], ["O", "2i", 0.4293, 0.06, 0.82], ["O", "2i", 0.4482, 0.2878, 0.3175], ["O", "2i", 0.4802, 0.2722, 0.6098]], "relaxed_in": "r²SCAN+rVV10", "starting_structure": "a measured one from the Crystallography Open Database", "slab": {"atoms": 240, "thickness_A": 21.8, "surface_cell": {"a": 8.58, "b": 11.46, "gamma": 86.6}}}, "values": {"surface_energy_J_per_m2": 0.32, "ionisation_energy_eV": 5.94, "electron_affinity_eV": 1.87, "ionisation_energy_hse06_eV": 6.43, "electron_affinity_hse06_eV": 1.5, "gap_at_face_eV": 3.95, "filled_surface_states_above_valence_top_eV": 0.12, "tensile_surface_stress_averaged_over_directions_N_per_m": 0.3, "outer_atoms_move_out_from_slab_middle_A": {"O": -0.73}}, "ground_state": {"method": "r²SCAN+rVV10", "program": "dft", "energy_above_hull_meV_per_atom": 139, "magnetic_order": "none"}, "notes_on_the_results": {"notes": ["Relaxing moves H atoms by up to 1.4 Å, so the values are of a face that has rearranged, and may no longer end as it was cut.", "Another cut of this face gives 0.31 J/m².", "The remaining notes are on the crystal's structure and ground state.", "Its volume ends 6% smaller than in the measured structure from which it began. The calculation leaves out thermal and zero-point expansion."]}, "run_times": {"this_property": ["The learned potential PET-OMat, first guess at the structure, which DFT may not use (80 atoms): 59 s on 4 vCPUs (AMD EPYC).", "The learned potential PET-OMat, screening and relaxations of candidate slabs, 6 runs: from 11 s (at most 128 atoms) to 30 min (at most 200 atoms, 7 faces) on 16 vCPUs, summing to 53 min.", "r²SCAN+rVV10 relaxation in a fixed cell, 10 runs (cell with vacuum): from 98 s (160 atoms, 4 k-points, 18 steps) to 6.2 min (240 atoms, 4 k-points, 17 steps) on 16 vCPUs, summing to 32 min.", "r²SCAN+rVV10 single point, 18 runs: from 11 s (80 atoms, 24 k-points) to 1.7 min (160 atoms, 6 k-points, cell with vacuum) on 16 vCPUs, summing to 14 min.", "r²SCAN+rVV10 single point with band energies, 6 runs: from 19 s (80 atoms, 12 k-points, bands at 1 k-point) to 4.9 min (240 atoms, 6 k-points, bands at 17 k-points, cell with vacuum) on 16 vCPUs, summing to 18 min.", "HSE06 single point with band energies (80 atoms, 12 k-points, bands at 1 k-point): 26 s on 32 vCPUs (AMD EPYC).", "HSE06 single point, 5 runs (160 atoms, cell with vacuum): from 2.2 min (2 k-points) to 5.5 min (4 k-points) on 16 vCPUs (Intel Xeon), summing to 17 min.", "Together these used 36 vCPU-hours.", "These runs were for 5 cuts of its faces together."]}}